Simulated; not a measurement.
{"formula": "Ag2CoPdF6", "space_group": "P-1", "property": "effective masses", "method": {"name": "r²SCAN+U without spin–orbit coupling or phonons, as the bare bands' conductivity masses, averaged over each edge's carriers at 300 K", "program": "The DFT code and BoltzTraP2 26.3.1"}, "notes": ["A carrier's mass is the harmonic mean over directions.", "The distance to the next band is the least at one k-point, among the states within 0.1 eV of the edge.", "The moments are held in their order, which a real crystal may have lost at 300 K. Another order, even of nearly the same energy, can halve or double a heavy mass.", "These masses can depend strongly on the U, and with the same U two codes differed by a quarter in one of our tests. Real carriers in such a crystal may hop as small polarons, which are left out.", "The remaining notes are on the crystal's structure and ground state.", "In our tests on five chlorides and bromides, the gap in r²SCAN with a U was up to 1.5 eV too narrow. We have tested no fluoride, whose gap may be several eV too narrow.", "r²SCAN+U can choose the wrong magnetic order, or give one to a crystal that really has none."], "caution": "Some of these results are doubtful; see the notes after them.", "structure": {"cell": {"a": 4.713, "b": 5.476, "c": 5.884, "alpha": 64.19, "beta": 76.5, "gamma": 88.91}, "sites": [["Ag", "2i", 0.2644, 0.7221, 0.5363], ["Co", "1a", 0, 0, 0], ["Pd", "1e", 0.5, 0.5, 0], ["F", "2i", 0.1347, 0.6079, 0.1623], ["F", "2i", 0.2366, 0.1265, 0.6356], ["F", "2i", 0.3029, 0.1384, 0.1171]], "relaxed_in": "r²SCAN+U (U = 2.3 eV on Co)", "starting_structure": "a calculated one from the Alexandria database"}, "values": {"electron_mass_mₑ": 5.9, "electron_masses_by_direction_mₑ": {"at 19° from b": 3.1, "at 18° from [10−1]": 6.3, "at 21° from [1−11]": 31}, "electron_density_of_states_mass_mₑ": 6.8, "effective_density_of_conduction_states_at_300_K_per_cm3": 4.4e+20, "distance_to_the_next_conduction_band_of_its_spin_eV": 0.0, "hole_mass_mₑ": 6.3, "hole_masses_by_direction_mₑ": {"at 4° from a": 3.2, "at 19° from the normal to the ab plane": 9.3, "at 19° from b": 20}, "hole_density_of_states_mass_mₑ": 6.2, "effective_density_of_valence_states_at_300_K_per_cm3": 3.9e+20, "distance_to_the_next_valence_band_of_its_spin_eV": 0.0}, "ground_state": {"method": "r²SCAN+U", "program": "dft", "energy_above_hull_meV_per_atom": 21, "magnetic_order": "antiferromagnetic", "kind_of_order_is_decided_in_this_method": false}, "notes_on_the_results": {"notes": ["The gap of these bands, 1.45 eV, is well under HSE06's, 2.86, but HSE06 can overstate the gaps of such compounds, so either may be the nearer.", "The magnetic cell is twice as large as the crystal's primitive cell. That folds the bands, so the next band can be the same one, brought from another wavevector.", "The remaining notes are on the crystal's structure and ground state.", "The magnetic order is undecided, since the lowest states are too close to rank with confidence."], "on_the_method": {"known_error": "We have no test on magnets or on bands as narrow as its electrons' and holes', whose masses depend strongly on the functional and the U, and whose real carriers often hop as small polarons."}}, "run_times": {"this_property": ["r²SCAN+U single point with band energies, 5 runs (20 atoms, 162 k-points, spin-polarised): from 37 s (bands at 68 k-points) to 2.1 min (bands at 301 k-points) on 16 vCPUs, summing to 6.0 min.", "BoltzTraP2, band interpolation and Boltzmann transport (20 atoms, 14 bands, 435 irreducible k-points): 11 s on 4 vCPUs (AMD EPYC).", "Together these used 97 vCPU-minutes."]}}